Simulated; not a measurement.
{"formula": "V5MoGe2", "space_group": "P-4m2", "property": "electric field gradients and quadrupole couplings", "method": {"name": "r²SCAN", "program": "dft", "known_error": "In our tests on 74 crystals, 83 quadrupole couplings of various elements lay typically 10% from the measured ones, and within 25% four times in five, though small ones can be far off."}, "notes": ["The gradients are for atoms at rest. Vzz is the tensor's principal value of largest size. A coupling is the size of eQVzz/h, for the isotope's tabulated quadrupole moment Q (Stone, IAEA, INDC(NDS)-0833, 2021). A site's number counts its element's sites in the structure's order."], "caution": "Some of these results are doubtful; see the notes after them.", "structure": {"cell": {"a": 4.754, "c": 4.8}, "sites": [["V", "1a", 0, 0, 0], ["V", "4k", 0.2504, 0.5, 0.2542], ["Mo", "1d", 0, 0, 0.5], ["Ge", "2g", 0, 0.5, 0.7596]], "relaxed_in": "r²SCAN", "starting_structure": "a calculated one from the Open Quantum Materials Database"}, "values": {"sites": {"V1": {"Vzz_1e21_V_per_m2": -0.3, "asymmetry": 0.0, "Vzz_axis": "along c (towards a neighbouring Mo)", "isotope": "51V", "quadrupole_coupling_size_MHz": 0.376, "highest_NQR_line_MHz": 0.081}, "V2": {"Vzz_1e21_V_per_m2": 1.07, "asymmetry": 0.39, "Vzz_axis": "at 20° to its shortest bond (to V)", "isotope": "51V", "quadrupole_coupling_size_MHz": 1.35, "highest_NQR_line_MHz": 0.284}, "Mo": {"Vzz_1e21_V_per_m2": 7.84, "asymmetry": 0.0, "isotope": "95Mo", "quadrupole_coupling_size_MHz": 4.17, "highest_NQR_line_MHz": 1.25}, "Ge": {"Vzz_1e21_V_per_m2": 0.83, "asymmetry": 0.53, "isotope": "73Ge", "quadrupole_coupling_size_MHz": 3.93, "highest_NQR_line_MHz": 0.639}}}, "ground_state": {"method": "r²SCAN", "program": "dft", "energy_above_hull_meV_per_atom": 0, "magnetic_order": "none"}, "notes_on_the_results": {"notes": ["By Löwdin's projections, V1's d orbitals hold 4.01 electrons, and dxy + dx²−y² − (dxz + dyz)/2 − dz² is +0.01, with z along the axis of Vzz; V2's d orbitals hold 4.02 electrons, and dxy + dx²−y² − (dxz + dyz)/2 − dz² is −0.06, with z along the axis of Vzz. These counts move charge from anions to cations, so they compare only between sites with like neighbours, and to about 0.03 electron. A positive imbalance makes Vzz more positive, but uneven p orbitals, which aren't counted, often outweigh it.", "At Mo and Ge, a coarser mesh of k-points may change the gradient by up to a quarter, or by 0.04 × 10²¹ V/m² where it is small."]}, "run_times": {"this_property": ["r²SCAN single point with electric field gradients (8 atoms, 3,456 k-points): 21 s on 16 vCPUs (AMD EPYC).", "r²SCAN single point with electric field gradients (8 atoms, 1,694 k-points): 43 s on 4 vCPUs (AMD EPYC).", "r²SCAN single point (8 atoms, 864 k-points): 27 s on 4 vCPUs (AMD EPYC).", "Together these used 10 vCPU-minutes."]}}